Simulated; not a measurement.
{"formula": "Cu2RuO5", "space_group": "P4mm", "property": "a calculation that gave no result", "of": {"calculation": "magnetocrystalline anisotropy", "settings": {"functional": "r2SCAN", "self-consistent": false}}, "method": {"name": "magnetocrystalline anisotropy, for the crystal as relaxed in r²SCAN+rVV10", "program": "dft"}, "notes": ["The remaining notes are on the crystal's structure and ground state.", "r²SCAN binds monovalent Cu in oxides too weakly against divalent Cu and the metal, by about 0.1 eV for each Cu atom in our test against measurement. So it makes Cu₂O unstable against CuO and Cu, though the real one is stable.", "Without a U, the gap in r²SCAN+rVV10 of a compound with moments on an open d shell can be several times too narrow.", "r²SCAN+rVV10 can choose the wrong magnetic order, or give one to a crystal that really has none."], "structure": {"cell": {"a": 5.375, "c": 4.867}, "sites": [["Cu", "2c", 0.5, 0, 0], ["Ru", "1a", 0, 0, 0.1896], ["O", "1a", 0, 0, 0.5296], ["O", "4d", 0.2285, 0.2285, 0.0364]], "relaxed_in": "r²SCAN+rVV10", "starting_structure": "a calculated one from the Alexandria database"}, "ground_state": {"method": "r²SCAN+rVV10", "program": "dft", "energy_above_hull_meV_per_atom": 179, "magnetic_order": "antiferromagnetic"}, "notes_on_the_results": {"notes": ["The anisotropy is not settled, since second variation couldn't be solved, and self-consistent runs alone aren't made for an order of so low a symmetry. The finest k-mesh has 108 points, with a smearing of 0.05 eV.", "The remaining notes are on the crystal's structure and ground state.", "The crystal's relaxation began in space group Cm with 8 atoms in the primitive cell, and ended within 0.03 Å of the higher symmetry of space group P4mm."]}, "run_times": {"this_calculation": ["r²SCAN single point with force-theorem magnetic anisotropy, stopped by an error (8 atoms, 108 k-points, spin-polarised): 49 s on 16 vCPUs (AMD EPYC).", "r²SCAN single point (8 atoms, 108 k-points, spin-polarised): 65 s on 4 vCPUs (AMD EPYC).", "pymatgen, Ewald sums of magnetic dipoles: 2 s on 4 vCPUs (AMD EPYC).", "Together these used 18 vCPU-minutes."]}}